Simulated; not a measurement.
{"formula": "V5CAs3", "space_group": "P6_3/mcm", "property": "electron–phonon coupling and superconductivity", "method": {"name": "An attempt at harmonic phonons and their coupling to the electrons by linear response in r²SCAN, without spin–orbit coupling, and then at the isotropic Eliashberg equations, with an assumed μ* of 0.13, the conventional value (arXiv:cond-mat/9604124), which we take at the phonons' root mean square energy", "program": "dft", "known_error": "In our tests on 39 superconductors it gave 0.3 to 5.5 times the measured transition temperature, and typically 1.3 times, on 20 its λ was typically 1.5 times the value inferred from experiment, and a few metals that hardly superconduct, or don't, got transitions of up to 12 K."}, "notes": ["Spin fluctuations are left out, and if they are strong here they would lower the transition, or remove it.", "In our test, V and two compounds of Ni got three to five times their measured transitions, and other crystals that are rich in V, Cr or Ni may too.", "The remaining notes are on the crystal's structure and ground state.", "r²SCAN can give a metal moments that are too large, or that the real one lacks, and can choose the wrong order."], "caution": "Some of these results are doubtful; see the notes after them.", "values": {"electron_phonon_coupling_lambda": null, "superconducting_temperature_K": null}, "structure": {"cell": {"a": 7.119, "c": 5.237}, "sites": [["V", "4d", "1/3", "2/3", 0], ["V", "6g", 0.2235, 0, 0.25], ["C", "2b", 0, 0, 0], ["As", "6g", 0.5975, 0, 0.25]], "relaxed_in": "r²SCAN", "starting_structure": "a calculated one from the Materials Project"}, "ground_state": {"method": "r²SCAN", "program": "dft", "energy_above_hull_meV_per_atom": 134, "magnetic_order": "antiferromagnetic"}, "notes_on_the_results": {"notes": ["No value is given. The ground state has moments, which a run in PBEsol didn't keep, and this calculation is of the crystal without them.", "The run's numbers follow all the same. They may be far off.", "The DFT code relaxed the crystal again in r²SCAN, where its volume is 0.8% smaller. Linear response gave its harmonic phonons and their coupling to the electrons, on a mesh that stands for a supercell 14 Å wide. The electrons' smearing of 0.4 eV, with which the phonons were calculated, can hide a weak charge-density wave. For the sums over the Fermi surface, the phonons and their coupling were interpolated onto a much denser mesh.", "Coupling: λ = 0.47, with 0.73 states per eV per atom at r²SCAN's Fermi level. The phonons that couple have a logarithmic mean of 22.5 meV and a root mean square of 28.4 meV, so λ⟨ω²⟩ = 380 meV². That product goes inversely as the mass of the atoms that move, so it weighs light atoms most, and compares the strength of scattering only between crystals of like masses. The highest phonon is 90.8 meV.", "Phonons under 23.2 meV give half of λ. By wavevector, the 45% of the zone that couples most strongly gives half. The three lowest of the 54 branches give 12%. By the atoms that move, V gives 0.28, C gives 0.02 and As gives 0.17.", "Transition: the isotropic Eliashberg equations give 1.2 K with an assumed repulsion of μ* = 0.13 at the phonons' root mean square energy, 2.2 K with 0.10 and 0.57 K with 0.16. McMillan's formula gives 1.4 K, and Allen and Dynes's 1.4 K.", "The anisotropic equations, which let the gap vary over the Fermi surface as it can in a clean crystal, and follow the density of states away from the Fermi level, give 1.2 K. At a quarter of that temperature, the middle 90% of the states at the Fermi level have gaps of 0.15 to 0.19 meV, a spread of 27% of their mean.", "The coupling makes the electrons 1 + λ = 1.47 times as heavy, and with that their heat capacity over the temperature is γ = 22.88 mJ/(mol K²) per formula unit. The bands alone give a plasma energy of E = 3.0 eV and a Fermi speed of v = 0.24 × 10⁶ m/s, in the mean over directions. Without defects, the London penetration depth is then ħc√(1 + λ)/E = 80 nm. Mitrović's fit gives a superconducting gap of Δ = 0.184 meV for the isotropic transition, and so a coherence length of ħv/(πΔ(1 + λ)) = 188 nm.", "With an eighth of the points on the mesh for the Fermi surface, λ comes out within 1%, and the transition within 0.1 K. The full mesh's density of states is within 3% of the converged one. The phonons' own mesh wasn't refined. At q = (0, 0, 0.5) and q = (0.5, 0, 0.5) in the reciprocal axes of the cell that is given, where a distortion would double the primitive cell, the phonons are merely interpolated, so an instability there could be missed."]}, "run_times": {"this_property": ["r²SCAN single point, 2 runs (18 atoms): 12 s (80 k-points) and 42 s (490 k-points) on 4 vCPUs (Intel Xeon).", "r²SCAN relaxation (18 atoms, 189 k-points, 5 steps): 13 s on 16 vCPUs (Intel Xeon).", "r²SCAN DFPT electron–phonon coupling with its ground state, Boltzmann resistivity and Eliashberg equations (18 atoms, 96 k-points, 12-point q-mesh, 2,592-point fine k- and q-mesh): 37 min on 60 vCPUs (Intel Xeon).", "Together these used 37 vCPU-hours."]}}